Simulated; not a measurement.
{"formula": "FeNiSn4", "space_group": "P4/mcc", "property": "magnetic ground state among collinear orders", "method": {"name": "r²SCAN", "program": "dft", "known_error": "On metals of V to Ni other than oxides and halides in our tests, it told rightly whether a magnet has a net moment or is an antiferromagnet in 82 of 96, made strong magnets' net moments 14% too large on average, and gave moments to 13 of 22 that have no magnetic order. Its competing phases and elements may have used any of our builds. Put on one zero, their energies agreed within 0.13 meV per atom in nine of ten, but about one magnetic run in fifty ended in another state."}, "notes": ["The moments are spins alone, and a site's is that within a sphere whose radius is about 0.4 of its atom's shortest bond.", "The values with spin–orbit coupling rest on a further run, with no atom moved and the spins started along c. All the others leave it out.", "The polarisation is averaged over about 0.1 eV.", "Moments that are too large can reverse the polarisation's sign, as they do in iron.", "r²SCAN puts the magnetic metals Cr, Fe and Co too low in energy beside many of their compounds, so one that has been made can seem unstable, most of all where that element is among its competing phases. r²SCAN puts grey tin, the reference for Sn, about 0.1 eV per atom too far below white tin, the metal (against the real difference in Mehl et al., arXiv:2010.07168). So a metal's formation energy can be about 0.1 eV too high for each Sn atom, as our fit to measured intermetallics also finds, with a wide scatter. That changes its energy above the hull only where elemental Sn is a competing phase.", "In our tests r²SCAN made most magnetic metals' net moments too large, a few by over half. A weak moment can be several times too large, and even a large one may not be real."], "caution": "Some of these results are doubtful; see the notes after them.", "values": {"magnetic_order": "ferromagnetic", "kind_of_order_is_decided_in_this_method": true, "net_moment_μB_per_formula_unit": 2.12, "magnetisation_T": 0.22, "site_moments_μB": {"Fe": 2.5, "Sn": -0.03}, "spin_polarisation_at_fermi_level_percent": 34, "with_spin_orbit": {"sizes_of_spin_moments_μB": {"Fe": 2.52}, "net_spin_moment_μB_per_formula_unit": 2.16}, "without_it_on_the_same_k_points": {"sizes_of_spin_moments_μB": {"Fe": 2.52}, "net_spin_moment_μB_per_formula_unit": 2.16}, "list_of_orders": [{"order": "parallel spins", "energy_meV_per_magnetic_atom": 0}, {"order": "spins opposed in none of the Fe–Fe pairs at 2.69 Å and half at 6.51 Å", "energy_meV_per_magnetic_atom": 12.2}, {"order": "spins opposed in none of the Fe–Fe pairs at 2.69 Å and 3/4 at 6.51 Å", "energy_meV_per_magnetic_atom": 15.4}, {"order": "spins opposed in none of the Fe–Fe pairs at 2.69 Å and all at 6.51 Å", "energy_meV_per_magnetic_atom": 17.6}, {"order": "spins opposed in all of the Fe–Fe pairs at 2.69 Å and half at 6.51 Å", "energy_meV_per_magnetic_atom": 268}]}, "structure": {"cell": {"a": 6.496, "c": 5.403}, "sites": [["Fe", "2a", 0, 0, 0.25], ["Ni", "2c", 0.5, 0.5, 0.25], ["Sn", "8m", 0.1664, 0.3388, 0]], "relaxed_in": "r²SCAN", "starting_structure": "a calculated one from the Alexandria database"}, "ground_state": {"method": "r²SCAN", "program": "dft", "energy_above_hull_meV_per_atom": 123}, "notes_on_the_results": {"notes": ["By their coarse meshes of k-points, the list's energies can be several meV off.", "This is the lowest state found from 11 collinear starts. The list's distances and energies, per Fe, are from rougher runs with fewer k-points, on the structure relaxed from parallel spins. With the two compared states relaxed and with the full k-points, the best other state lies 10.1 meV per Fe higher. The list leaves out further states, from +115 up."]}}